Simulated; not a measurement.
{"formula": "EuNpN3", "space_group": "Imma", "property": "optical response and colour of a metal", "method": {"name": "r²SCAN", "program": "dft", "known_error": "In our tests on 21 metals, its reflectance near 633 nm missed the measured one by 4 percentage points in the median, but by 19 to 28 in copper, TiN and AuAl₂, and in an earlier test by 38 in VN."}, "notes": ["The spectrum is that of independent particles, without local fields or spin–orbit coupling. The free electrons' damping isn't calculated, but taken as 0.1 eV. The transitions between bands are smeared by 0.1 eV, and their lifetimes, which would smooth peaks and dips, are left out.", "A reflectance is a flat surface's at normal incidence, and the colour is that of its mirror reflection in daylight. They and ε are means over polarisations. The film is free-standing and has that mean ε, and the sunlight is AM1.5G. The sphere is far smaller than the wavelength, and a value for a range is a mean over photon energy.", "These are the figures of the magnetic order that is given, and can change much with that order. The plasma energy and colour can be far off if the moments are false. Correlation, which makes the electrons of a narrow f band heavier, is left out, so the real plasma energies are probably lower. r²SCAN misplaces the f levels of Eu and Np, so the transitions from or to them are unreliable.", "The lowest plasmon is taken as the first energy at which ε₁ rises through zero with an ε₂ under 2, or under 5 if that zero is sharp. The strongest peak of energy loss can lie far higher. Over 8 eV ε₁ often grazes zero, so the plasmon can be many eV wide, and another zero could have counted. Its energy hasn't been tested against measurement.", "The remaining notes are on the crystal's structure and ground state.", "r²SCAN can make the volume of a compound of divalent Eu 5% too small. It also binds trivalent Eu too weakly, by about 0.6 eV for each Eu atom beyond its usual error, in our test against measurement.", "A partly filled 5f shell has several states in r²SCAN, and a calculation can end in one that is up to 0.1 eV per atom above the lowest, with another gap and another ranking of the magnetic orders. In our tests, r²SCAN's volumes for metals with moments on uranium, plutonium or americium ran from 6% too small to 15% too large.", "The ground state's moments on neptunium are the spins alone, without the orbital moments that spin–orbit coupling brings. The real moments on neptunium, and their order, may be quite different, and in many such metals they vanish.", "r²SCAN can give a metal moments that are too large, or that the real one lacks, and can choose the wrong order."], "caution": "The crystal's structure or ground state is in some doubt; see the notes after the results.", "values": {"unscreened_plasma_energy_of_free_electrons_eV": 1.42, "least_unscreened_plasma_energy_over_polarisations_eV": 1.23, "polarisation_of_plasmon_and_onset": "along c", "lowest_plasmon_eV": 13.01, "interband_onset_eV": null, "reflectance_percent": {"450 nm": 36, "550 nm": 36, "633 nm": 34, "650 nm": 34}, "permittivity_at_633_nm": {"ε1": 13, "ε2": 6.0}, "interband_ε2": {"0.5 eV": 17, "0.75 eV": 4.2, "1 eV": 4.9, "1.25 eV": 3.3, "1.5 eV": 3.3, "2 eV": 6.6, "3 eV": 8.2, "5 eV": 10}, "colour_CIELAB": {"L*": 67, "a*": -2, "b*": 1, "C*": 2}, "sunlight_absorbed_by_an_opaque_piece_percent": 67, "daylight_through_a_10_nm_film_percent": 41, "width_of_hyperbolic_range_eV": 0.0, "absorption_of_a_small_sphere_in_water_um2_per_um3": {"400 to 700 nm": 10, "700 to 1350 nm": 3.8}, "mean_interband_ε2_from_800_to_2500_nm": 5.0}, "structure": {"cell": {"a": 5.835, "b": 8.314, "c": 5.887}, "sites": [["Eu", "4e", 0, 0.25, 0.4861], ["Np", "4a", 0, 0, 0], ["N", "4e", 0, 0.25, 0.9011], ["N", "8g", 0.25, 0.0555, 0.25]], "relaxed_in": "r²SCAN", "starting_structure": "a calculated one, made by putting other elements into a structure from the Materials Project or the Crystallography Open Database and relaxing it with the learned potential PET-OMat"}, "ground_state": {"method": "r²SCAN", "program": "dft", "energy_above_hull_meV_per_atom": 67, "magnetic_order": "ferromagnetic"}, "notes_on_the_results": {"notes": ["The free electrons' plasma energy is 1.42 eV (1.3 along a, 1.2 along b and 1.7 along c). The plasmon is given for light polarised along c, where the crystal conducts best. That polarisation's ε₁ first rises through zero at 0.80 eV, but with an ε₂ of 4.6 that is too damped to count as a plasmon. With such a loss a zero counts only if its width is under a fifth of its energy, and this one's width is 0.21 eV, which depends on the assumed damping. The lowest zero that is sharp, or has little loss, is the plasmon at 13.01 eV. By axis, the lowest plasmons are: 0.72 eV along a, none under 8 eV (a zero at 0.77 eV is too damped) along b and none under 8 eV (a zero at 0.80 eV is too damped) along c.", "Up to 8 eV, the mean ε₂ of the transitions between bands has local peaks of 10 at 2.6 eV and 11 at 4.7 eV. For light polarised along c, the ε₂ of the transitions between bands is already over 1 at 0.3 eV, the lowest energy that is looked at, so no onset is given. A clear window, in which it stays under 1 just above the plasmon, is looked for only where the plasmon lies under 5 eV.", "Between 0.5 and 5 eV, a small sphere of it in water absorbs with its most prominent peak at 0.69 eV, where its cross-section for each volume is 13 μm² per μm³ and ε is −2.3 + 3.4i for the polarisation that absorbs most. By 5 eV that cross-section has risen further, to 37. The sphere's plasmon needs ε₁ near −3.5 and a small ε₂.", "From 7.06 eV to 8 eV, the highest that is looked at, ε₁ is negative for one polarisation and positive for another, and that is the widest of several such stretches. But to count as hyperbolic it has to be larger in size than ε₂ in both, and no such range is 0.05 eV wide. Within that stretch it comes nearest at 7.20 eV, where ε is −0.73 + 6.3i along a, 0.21 + 5.9i along b and 0.62 + 6.1i along c.", "The remaining notes are on the crystal's structure and ground state.", "Its Eu has a moment of about 6 μB, which marks it as trivalent, or nearly so. The real trivalent ion has no moment in its ground state, since its orbital moment, which is left out here, cancels its spin. r²SCAN also puts its one empty majority-spin 4f level at or just above the Fermi level, which closes any real gap or makes it far too narrow.", "r²SCAN puts europium's filled 4f states too high, which often closes a gap, and then makes its magnetic order unreliable. In that functional the crystal's electrons nearly fill whole bands, so the real one may well be a semiconductor. DFT can miss strong correlation in the 5f bands of neptunium, so the real states at the Fermi level may be quite different."]}, "run_times": {"this_property": ["r²SCAN single point with independent-particle optics (10 atoms, 576 k-points, 93 empty bands, k·p interpolation between the k-points, spin-polarised): 14 min on 16 vCPUs (Intel Xeon)."]}}